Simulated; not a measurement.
{"series": "dissociative adsorption, as the crystal changes (reaction: HCl(g) → Cl* + H*; face: (111)B-2×2; cover of the other sites: none; at two atoms of one trimer (bare As and bare As))", "what_changes": "the crystal", "about": "These values are gathered from the members' own records, and the series may have further members that aren't given here. A pair of members is compared in the methods that have both. The methods disagree on it if two put it in opposite orders, each by more than any stated margin, and it's otherwise too close to tell if one is within that margin. Signs are counted likewise. A percentage is null where the mean size is within the margin. Agreement between methods doesn't show that they're right.", "quantities": [{"quantity": "the barrier from the lowest earlier minimum on the surface to the saddle, in eV", "methods_and_checks": ["Plane-wave PAW DFT on slabs in the DFT code, with no zero-point terms. A learned potential proposed the structures, r²SCAN+rVV10 converged them, and any other method is a single point on those. This sort of step missed our check against measurements. Against 3 measured activation energies of hydrides' and HCl's sticking on Si(001) and Ge(001), with zero-point terms added and the lowest of our mechanisms for each, r²SCAN+rVV10 was off by 0.33 eV on average (98% of their mean size), and too low in each. On the same structures the error was 0.26 eV (77%) in HSE06-D3(BJ), 0.21 eV (62%) in rev-vdW-DF2, 0.19 eV (57%) in RPBE. An apparent activation energy of sticking is only a rough measure of the saddle's energy from the gas. RPBE has no dispersion term, so can put a state that dispersion binds, as it does a large adsorbed molecule, far too high. The methods' agreement is therefore also counted without it."], "members": [{"member": "GaAs", "note": "Its own record lists a doubt. ", "r²SCAN+rVV10": 1.39, "HSE06-D3(BJ)": 1.48, "rev-vdW-DF2": 1.28, "RPBE": 1.32, "ωB97M-V": 1.59}, {"member": "InAs", "note": "Its own record lists a doubt. ", "r²SCAN+rVV10": 1.27, "HSE06-D3(BJ)": 1.37, "rev-vdW-DF2": 1.16, "RPBE": 1.18, "ωB97M-V": 1.49}], "agreement": {"margin": 0.03, "all methods but RPBE": {"on_each_member's_sign": {"agree": 2, "disagree": 0}, "on_each_pair's_order": {"agree": 1, "disagree": 0}}, "all methods": {"on_each_member's_sign": {"agree": 2, "disagree": 0}, "on_each_pair's_order": {"agree": 1, "disagree": 0}}, "HSE06-D3(BJ) against r²SCAN+rVV10": {"on_each_member's_sign": {"agree": 2, "disagree": 0}, "on_each_pair's_order": {"agree": 1, "disagree": 0}, "mean_difference": 0.095, "mean_absolute_difference_as_percent_of_the_mean_size": 7.1, "mean_absolute_difference_in_changes_between_members_as_percent_of_their_mean_size": 8.3}, "rev-vdW-DF2 against r²SCAN+rVV10": {"on_each_member's_sign": {"agree": 2, "disagree": 0}, "on_each_pair's_order": {"agree": 1, "disagree": 0}, "mean_difference": -0.11, "mean_absolute_difference_as_percent_of_the_mean_size": 8.3, "mean_absolute_difference_in_changes_between_members_as_percent_of_their_mean_size": 0.0}, "ωB97M-V against r²SCAN+rVV10": {"on_each_member's_sign": {"agree": 2, "disagree": 0}, "on_each_pair's_order": {"agree": 1, "disagree": 0}, "mean_difference": 0.21, "mean_absolute_difference_as_percent_of_the_mean_size": 15.8, "mean_absolute_difference_in_changes_between_members_as_percent_of_their_mean_size": 16.7}, "RPBE against r²SCAN+rVV10": {"on_each_member's_sign": {"agree": 2, "disagree": 0}, "on_each_pair's_order": {"agree": 1, "disagree": 0}, "mean_difference": -0.08, "mean_absolute_difference_as_percent_of_the_mean_size": 6.0, "mean_absolute_difference_in_changes_between_members_as_percent_of_their_mean_size": 16.7}}}, {"quantity": "the largest rise on the whole way from the reactants to the products, any desorption included, in eV", "methods_and_checks": ["Plane-wave PAW DFT on slabs in the DFT code, with no zero-point terms. A learned potential proposed the structures, r²SCAN+rVV10 converged them, and any other method is a single point on those. This sort of step missed our check against measurements. Against 3 measured activation energies of hydrides' and HCl's sticking on Si(001) and Ge(001), with zero-point terms added and the lowest of our mechanisms for each, r²SCAN+rVV10 was off by 0.33 eV on average (98% of their mean size), and too low in each. On the same structures the error was 0.26 eV (77%) in HSE06-D3(BJ), 0.21 eV (62%) in rev-vdW-DF2, 0.19 eV (57%) in RPBE. An apparent activation energy of sticking is only a rough measure of the saddle's energy from the gas. RPBE has no dispersion term, so can put a state that dispersion binds, as it does a large adsorbed molecule, far too high. The methods' agreement is therefore also counted without it."], "members": [{"member": "GaAs", "note": "Its own record lists a doubt. ", "r²SCAN+rVV10": 1.39, "HSE06-D3(BJ)": 1.48, "rev-vdW-DF2": 1.28, "RPBE": 1.32, "ωB97M-V": 1.59}, {"member": "InAs", "note": "Its own record lists a doubt. ", "r²SCAN+rVV10": 1.27, "HSE06-D3(BJ)": 1.37, "rev-vdW-DF2": 1.16, "RPBE": 1.18, "ωB97M-V": 1.49}], "agreement": {"margin": 0.03, "all methods but RPBE": {"on_each_member's_sign": {"agree": 2, "disagree": 0}, "on_each_pair's_order": {"agree": 1, "disagree": 0}}, "all methods": {"on_each_member's_sign": {"agree": 2, "disagree": 0}, "on_each_pair's_order": {"agree": 1, "disagree": 0}}, "HSE06-D3(BJ) against r²SCAN+rVV10": {"on_each_member's_sign": {"agree": 2, "disagree": 0}, "on_each_pair's_order": {"agree": 1, "disagree": 0}, "mean_difference": 0.095, "mean_absolute_difference_as_percent_of_the_mean_size": 7.1, "mean_absolute_difference_in_changes_between_members_as_percent_of_their_mean_size": 8.3}, "rev-vdW-DF2 against r²SCAN+rVV10": {"on_each_member's_sign": {"agree": 2, "disagree": 0}, "on_each_pair's_order": {"agree": 1, "disagree": 0}, "mean_difference": -0.11, "mean_absolute_difference_as_percent_of_the_mean_size": 8.3, "mean_absolute_difference_in_changes_between_members_as_percent_of_their_mean_size": 0.0}, "ωB97M-V against r²SCAN+rVV10": {"on_each_member's_sign": {"agree": 2, "disagree": 0}, "on_each_pair's_order": {"agree": 1, "disagree": 0}, "mean_difference": 0.21, "mean_absolute_difference_as_percent_of_the_mean_size": 15.8, "mean_absolute_difference_in_changes_between_members_as_percent_of_their_mean_size": 16.7}, "RPBE against r²SCAN+rVV10": {"on_each_member's_sign": {"agree": 2, "disagree": 0}, "on_each_pair's_order": {"agree": 1, "disagree": 0}, "mean_difference": -0.08, "mean_absolute_difference_as_percent_of_the_mean_size": 6.0, "mean_absolute_difference_in_changes_between_members_as_percent_of_their_mean_size": 16.7}}}, {"quantity": "the saddle's energy from the gas, in eV", "methods_and_checks": ["Plane-wave PAW DFT on slabs in the DFT code, with no zero-point terms. A learned potential proposed the structures, r²SCAN+rVV10 converged them, and any other method is a single point on those. This sort of step missed our check against measurements. Against 3 measured activation energies of hydrides' and HCl's sticking on Si(001) and Ge(001), with zero-point terms added and the lowest of our mechanisms for each, r²SCAN+rVV10 was off by 0.33 eV on average (98% of their mean size), and too low in each. On the same structures the error was 0.26 eV (77%) in HSE06-D3(BJ), 0.21 eV (62%) in rev-vdW-DF2, 0.19 eV (57%) in RPBE. An apparent activation energy of sticking is only a rough measure of the saddle's energy from the gas. RPBE has no dispersion term, so can put a state that dispersion binds, as it does a large adsorbed molecule, far too high. The methods' agreement is therefore also counted without it."], "members": [{"member": "GaAs", "note": "Its own record lists a doubt. ", "r²SCAN+rVV10": 1.06, "HSE06-D3(BJ)": 1.08, "rev-vdW-DF2": 0.97, "RPBE": 1.26, "ωB97M-V": 1.31}, {"member": "InAs", "note": "Its own record lists a doubt. ", "r²SCAN+rVV10": 0.98, "HSE06-D3(BJ)": 1.01, "rev-vdW-DF2": 0.9, "RPBE": 1.18, "ωB97M-V": 1.23}], "agreement": {"margin": 0.03, "all methods but RPBE": {"on_each_member's_sign": {"agree": 2, "disagree": 0}, "on_each_pair's_order": {"agree": 1, "disagree": 0}}, "all methods": {"on_each_member's_sign": {"agree": 2, "disagree": 0}, "on_each_pair's_order": {"agree": 1, "disagree": 0}}, "HSE06-D3(BJ) against r²SCAN+rVV10": {"on_each_member's_sign": {"agree": 2, "disagree": 0}, "on_each_pair's_order": {"agree": 1, "disagree": 0}, "mean_difference": 0.025, "mean_absolute_difference_as_percent_of_the_mean_size": 2.5, "mean_absolute_difference_in_changes_between_members_as_percent_of_their_mean_size": 12.5}, "rev-vdW-DF2 against r²SCAN+rVV10": {"on_each_member's_sign": {"agree": 2, "disagree": 0}, "on_each_pair's_order": {"agree": 1, "disagree": 0}, "mean_difference": -0.085, "mean_absolute_difference_as_percent_of_the_mean_size": 8.3, "mean_absolute_difference_in_changes_between_members_as_percent_of_their_mean_size": 12.5}, "ωB97M-V against r²SCAN+rVV10": {"on_each_member's_sign": {"agree": 2, "disagree": 0}, "on_each_pair's_order": {"agree": 1, "disagree": 0}, "mean_difference": 0.25, "mean_absolute_difference_as_percent_of_the_mean_size": 24.5, "mean_absolute_difference_in_changes_between_members_as_percent_of_their_mean_size": 0.0}, "RPBE against r²SCAN+rVV10": {"on_each_member's_sign": {"agree": 2, "disagree": 0}, "on_each_pair's_order": {"agree": 1, "disagree": 0}, "mean_difference": 0.2, "mean_absolute_difference_as_percent_of_the_mean_size": 19.6, "mean_absolute_difference_in_changes_between_members_as_percent_of_their_mean_size": 0.0}}}, {"quantity": "the adsorption energy, in eV", "methods_and_checks": ["Plane-wave PAW DFT on slabs in the DFT code, with no zero-point terms. A learned potential proposed the structures, r²SCAN+rVV10 converged them, and any other method is a single point on those. This sort of step missed our check against measurements. Against 3 measured activation energies of hydrides' and HCl's sticking on Si(001) and Ge(001), with zero-point terms added and the lowest of our mechanisms for each, r²SCAN+rVV10 was off by 0.33 eV on average (98% of their mean size), and too low in each. On the same structures the error was 0.26 eV (77%) in HSE06-D3(BJ), 0.21 eV (62%) in rev-vdW-DF2, 0.19 eV (57%) in RPBE. An apparent activation energy of sticking is only a rough measure of the saddle's energy from the gas. RPBE has no dispersion term, so can put a state that dispersion binds, as it does a large adsorbed molecule, far too high. The methods' agreement is therefore also counted without it."], "members": [{"member": "GaAs", "note": "Its own record lists a doubt. ", "r²SCAN+rVV10": -0.33, "HSE06-D3(BJ)": -0.4, "rev-vdW-DF2": -0.31, "RPBE": -0.07, "ωB97M-V": -0.28}, {"member": "InAs", "note": "Its own record lists a doubt. ", "r²SCAN+rVV10": -0.29, "HSE06-D3(BJ)": -0.36, "rev-vdW-DF2": -0.27, "RPBE": 0.0, "ωB97M-V": -0.25}], "agreement": {"margin": 0.03, "all methods but RPBE": {"on_each_member's_sign": {"agree": 2, "disagree": 0}, "on_each_pair's_order": {"agree": 0, "disagree": 0, "too_close_to_tell": 1}}, "all methods": {"on_each_member's_sign": {"agree": 1, "disagree": 0, "too_close_to_tell": 1}, "on_each_pair's_order": {"agree": 0, "disagree": 0, "too_close_to_tell": 1}}, "HSE06-D3(BJ) against r²SCAN+rVV10": {"on_each_member's_sign": {"agree": 2, "disagree": 0}, "on_each_pair's_order": {"agree": 1, "disagree": 0}, "mean_difference": -0.07, "mean_absolute_difference_as_percent_of_the_mean_size": 22.6, "mean_absolute_difference_in_changes_between_members_as_percent_of_their_mean_size": 0.0}, "rev-vdW-DF2 against r²SCAN+rVV10": {"on_each_member's_sign": {"agree": 2, "disagree": 0}, "on_each_pair's_order": {"agree": 1, "disagree": 0}, "mean_difference": 0.02, "mean_absolute_difference_as_percent_of_the_mean_size": 6.5, "mean_absolute_difference_in_changes_between_members_as_percent_of_their_mean_size": 0.0}, "ωB97M-V against r²SCAN+rVV10": {"on_each_member's_sign": {"agree": 2, "disagree": 0}, "on_each_pair's_order": {"agree": 0, "disagree": 0, "too_close_to_tell": 1}, "mean_difference": 0.045, "mean_absolute_difference_as_percent_of_the_mean_size": 14.5, "mean_absolute_difference_in_changes_between_members_as_percent_of_their_mean_size": 25.0}, "RPBE against r²SCAN+rVV10": {"on_each_member's_sign": {"agree": 1, "disagree": 0, "too_close_to_tell": 1}, "on_each_pair's_order": {"agree": 1, "disagree": 0}, "mean_difference": 0.275, "mean_absolute_difference_as_percent_of_the_mean_size": 88.7, "mean_absolute_difference_in_changes_between_members_as_percent_of_their_mean_size": 75.0}}}, {"quantity": "the reaction energy, in eV", "methods_and_checks": ["Plane-wave PAW DFT on slabs in the DFT code, with no zero-point terms. A learned potential proposed the structures, r²SCAN+rVV10 converged them, and any other method is a single point on those. This sort of step missed our check against measurements. Against 3 measured activation energies of hydrides' and HCl's sticking on Si(001) and Ge(001), with zero-point terms added and the lowest of our mechanisms for each, r²SCAN+rVV10 was off by 0.33 eV on average (98% of their mean size), and too low in each. On the same structures the error was 0.26 eV (77%) in HSE06-D3(BJ), 0.21 eV (62%) in rev-vdW-DF2, 0.19 eV (57%) in RPBE. An apparent activation energy of sticking is only a rough measure of the saddle's energy from the gas. RPBE has no dispersion term, so can put a state that dispersion binds, as it does a large adsorbed molecule, far too high. The methods' agreement is therefore also counted without it."], "members": [{"member": "GaAs", "note": "Its own record lists a doubt. ", "r²SCAN+rVV10": -0.19, "HSE06-D3(BJ)": -0.26, "rev-vdW-DF2": -0.16, "RPBE": 0.31, "ωB97M-V": -0.24}, {"member": "InAs", "note": "Its own record lists a doubt. ", "r²SCAN+rVV10": -0.27, "HSE06-D3(BJ)": -0.33, "rev-vdW-DF2": -0.23, "RPBE": 0.19, "ωB97M-V": -0.34}], "agreement": {"margin": 0.03, "all methods but RPBE": {"on_each_member's_sign": {"agree": 2, "disagree": 0}, "on_each_pair's_order": {"agree": 1, "disagree": 0}}, "all methods": {"on_each_member's_sign": {"agree": 0, "disagree": 2}, "on_each_pair's_order": {"agree": 1, "disagree": 0}}, "HSE06-D3(BJ) against r²SCAN+rVV10": {"on_each_member's_sign": {"agree": 2, "disagree": 0}, "on_each_pair's_order": {"agree": 1, "disagree": 0}, "mean_difference": -0.065, "mean_absolute_difference_as_percent_of_the_mean_size": 28.3, "mean_absolute_difference_in_changes_between_members_as_percent_of_their_mean_size": 12.5}, "rev-vdW-DF2 against r²SCAN+rVV10": {"on_each_member's_sign": {"agree": 2, "disagree": 0}, "on_each_pair's_order": {"agree": 1, "disagree": 0}, "mean_difference": 0.035, "mean_absolute_difference_as_percent_of_the_mean_size": 15.2, "mean_absolute_difference_in_changes_between_members_as_percent_of_their_mean_size": 12.5}, "ωB97M-V against r²SCAN+rVV10": {"on_each_member's_sign": {"agree": 2, "disagree": 0}, "on_each_pair's_order": {"agree": 1, "disagree": 0}, "mean_difference": -0.06, "mean_absolute_difference_as_percent_of_the_mean_size": 26.1, "mean_absolute_difference_in_changes_between_members_as_percent_of_their_mean_size": 25.0}, "RPBE against r²SCAN+rVV10": {"on_each_member's_sign": {"agree": 0, "disagree": 2}, "on_each_pair's_order": {"agree": 1, "disagree": 0}, "mean_difference": 0.48, "mean_absolute_difference_as_percent_of_the_mean_size": 208.7, "mean_absolute_difference_in_changes_between_members_as_percent_of_their_mean_size": 50.0}}}]}